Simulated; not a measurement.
{"material": "amorphous Sb₅₅Ge₁₀Te₂₆Se₉", "nominal_atomic_percent": {"Ge": 10.0, "Sb": 55.0, "Se": 9.0, "Te": 26.0}, "how_its_cells_were_made": "A learned potential (a NEP) cooled 6 melts of about 100 atoms (starting temperature 1200 K) at 0.7 to 2.1 K/ps, under 0.3 GPa, and another, PET-MAD, annealed them. VASP, in r²SCAN+rVV10 without spin, then relaxed each glass's atoms and volume at 0 K. The melts were cooled under a load, which was chosen to bring six trial glasses near their measured densities. So fast a quench leaves more disorder than a real glass has, and the composition may really crystallise or unmix.", "cell": "Number 4 of 6. One cell's values scatter about the glass's.", "atoms_in_the_cell": {"Ge": 10, "Sb": 56, "Se": 9, "Te": 26}, "structure": {"method": "A learned potential's quench, last relaxed in r²SCAN+rVV10 by our DFT code.", "cubic_cell_side_angstrom": 14.875, "positions_angstrom": {"Ge": [[11.12, 3.99, 14.68], [7.47, 6.8, 5.32], [10.3, 4.77, 3.34], [9.14, 2.41, 0.84], [13.54, 5.18, 14.15], [2.23, 6.94, 8.98], [2.57, 6.2, 6.57], [3.04, 3.71, 6.02], [9.83, 9.6, 6.35], [10.95, 11.76, 6.0]], "Sb": [[7.76, 5.46, 9.48], [2.38, 14.53, 11.09], [9.47, 14.58, 1.18], [12.54, 0.09, 1.38], [5.06, 11.06, 2.58], [0.2, 7.06, 5.47], [0.91, 6.14, 12.73], [2.29, 12.43, 13.07], [14.82, 3.2, 6.81], [0.14, 13.57, 14.63], [2.48, 3.78, 12.22], [4.1, 6.82, 0.51], [1.5, 13.37, 2.28], [4.98, 5.19, 12.31], [3.77, 8.04, 4.93], [11.46, 8.15, 4.82], [6.02, 3.47, 3.56], [7.55, 10.24, 9.86], [3.18, 0.86, 1.94], [14.63, 12.53, 4.87], [11.16, 11.88, 3.32], [14.45, 3.42, 9.68], [7.36, 8.29, 12.03], [1.46, 9.63, 5.66], [9.82, 13.97, 6.95], [4.27, 7.51, 10.74], [2.19, 6.93, 2.77], [5.67, 14.54, 8.32], [6.01, 3.37, 10.4], [5.56, 10.09, 13.43], [0.46, 12.91, 9.52], [12.6, 12.43, 12.86], [10.41, 10.97, 11.48], [7.55, 5.7, 14.33], [5.58, 12.85, 0.33], [3.0, 8.53, 13.25], [11.82, 7.51, 12.1], [5.88, 6.09, 7.38], [14.68, 6.3, 10.04], [12.25, 9.19, 9.69], [9.92, 5.89, 5.71], [9.57, 4.63, 12.45], [12.99, 4.42, 3.68], [3.53, 12.73, 7.64], [5.24, 13.97, 11.13], [7.46, 9.48, 5.13], [14.18, 1.99, 2.75], [2.79, 0.62, 6.98], [0.78, 1.3, 13.41], [13.77, 8.85, 13.9], [9.79, 9.05, 13.57], [11.32, 0.53, 10.24], [9.41, 3.48, 8.13], [8.0, 2.17, 12.12], [10.6, 14.69, 12.97], [8.33, 12.05, 0.1]], "Se": [[0.18, 0.57, 6.98], [13.54, 7.01, 0.9], [8.63, 1.36, 9.62], [6.49, 6.0, 3.29], [10.82, 13.08, 9.25], [13.69, 10.75, 3.3], [13.85, 14.45, 10.96], [12.14, 10.65, 0.03], [12.37, 3.32, 5.98]], "Te": [[11.51, 4.27, 9.79], [8.24, 12.76, 12.25], [13.25, 11.37, 7.15], [6.62, 3.16, 0.29], [9.86, 6.24, 1.17], [5.91, 9.07, 7.81], [7.38, 12.6, 7.24], [13.05, 7.11, 7.42], [5.83, 3.23, 6.4], [4.76, 11.23, 10.69], [9.72, 8.33, 8.66], [12.54, 1.74, 13.68], [12.55, 14.5, 4.38], [2.86, 4.13, 3.34], [0.52, 10.8, 11.49], [0.49, 3.54, 0.59], [8.98, 2.54, 3.55], [3.59, 1.03, 14.08], [9.54, 9.38, 2.9], [6.12, 8.72, 1.21], [3.95, 13.7, 5.01], [5.87, 0.11, 2.34], [8.55, 13.52, 3.69], [2.58, 3.4, 9.41], [2.39, 10.68, 1.79], [1.67, 9.5, 8.47]]}}, "density": {"method": "The volume that VASP's r²SCAN+rVV10 gave after the learned potential's quench.", "known_error": "It was about 4% under the measured density in 32 chalcogenide glasses and films.", "g_per_cm3": 5.84}, "thermal_conductivity": {"method": "Calculated by the harmonic theory of Allen and Feldman, in r²SCAN+rVV10 without spin, by our plane-wave PAW DFT code. That relaxed the cell's atoms again at its volume, to 0.003 eV/Å, and found its force constants by perturbation theory, at 300 eV and Γ. They were interpolated to 4×4×4 wavevectors. The long-ranged forces of the Born charges are left out in this cell, where the filled and empty levels at that k-point, which may be a defect's, lie within 0.5 eV, and the levels there are smeared by 0.05 eV. A mode's diffusivity sums its couplings to the others by the heat flux, and we gave that sum's delta function a Gaussian's standard deviation of 0.3 meV, which is four spacings of the lower half of the modes. The modes have Bose–Einstein statistics, and the structure is frozen at every temperature. Anharmonicity, the long free paths of sound waves, any electrons' heat and a film's interfaces are left out.", "known_error": "It usually reads low, and it failed its check on changes. For about 35 chalcogenide glasses and films at room temperature, it gave a median of about 0.75 of the measured value, and 0.6 to 1.15 for eight in ten. Most bulk selenides read about 0.7, as did Ge₂Sb₂Te₅, the best-measured film, while one laboratory's films and two Te-rich glasses mostly read high. It followed the changes among bulk Ge–Ga–Se glasses, but among like tellurides it did worse than assuming none. Other temperatures are unchecked, and many such glasses soften or crystallise below 600 K.", "at_300_k_w_per_m_k": 0.154, "along_x_y_and_z_at_300_k_w_per_m_k": [0.161, 0.146, 0.157], "by_temperature_w_per_m_k": {"100 K": 0.144, "150 K": 0.15, "200 K": 0.153, "250 K": 0.154, "300 K": 0.154, "400 K": 0.155, "500 K": 0.155, "600 K": 0.155}}, "notes_on_the_results": {"remarks": ["5 of the 6 melts showed Bragg peaks at first, and ended amorphous only when cooled again, faster."]}, "run_times": ["r²SCAN+rVV10 relaxation, perturbation theory and Allen–Feldman sums in our DFT code (101 atoms): 3,140 s on 16 vCPUs (AMD EPYC)."]}